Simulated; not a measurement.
{"formula": "In2O3", "space_group": "Ia-3", "property": "the elastic constants, and the bulk, shear and Young's moduli, in a hybrid", "method": {"name": "small strains in a hybrid, starting from the crystal as relaxed in r²SCAN0", "program": "dft", "run_in": "r²SCAN0", "as_run": ["The DFT code strained the relaxed crystal in r²SCAN0. Its stresses are corrected for a coarse k-mesh by runs of r²SCAN."], "in_general": "The crystal is strained slightly along each independent direction, in the hybrid that relaxed it and its own magnetic order. Each cell's atoms are relaxed on a coarse k-mesh, and r²SCAN's change of stress on a fine one corrects for that, except in a magnetic or correlated insulator, or where a strain nearly closes r²SCAN's gap. The moduli are Hill's means at 0 K. The DFT code relaxes the crystal and each strained cell's atoms, and gives the stresses. Our own scripts combine them and fit the constants."}, "notes": ["The DFT code strained the relaxed crystal in r²SCAN0. Its stresses are corrected for a coarse k-mesh by runs of r²SCAN."], "values": {"bulk_modulus_in_GPa": 187, "shear_modulus_in_GPa": 71, "Young's_modulus_in_GPa": 190}, "structure": {"cell": {"a": 10.075}, "sites": [["In", "8a", 0, 0, 0], ["In", "24d", 0.2839, 0, 0.25], ["O", "48e", 0.0955, 0.1402, 0.6321]], "relaxed_in": "r²SCAN0", "starting_structure": "a measured one from the Crystallography Open Database"}, "notes_on_the_results": {"notes": ["Elastic constants in GPa (atoms relaxed under strains of about 1%): C₁₁ = 279, C₁₂ = 141, C₄₄ = 72.8.", "A polycrystal, by Hill's mean: bulk modulus 187 GPa, shear modulus 71.2 GPa, Young's modulus 190 GPa, Poisson's ratio 0.33.", "Held at the hybrid's lattice and not its own, and with its atoms relaxed, r²SCAN gives a bulk modulus of 189 GPa and a shear modulus of 65.3 GPa."]}, "run_times": {"this_calculation": ["r²SCAN relaxation in a fixed cell for the elastic constants, 3 runs (40 atoms, 32 k-points): from 25 s (5 steps) to 44 s (4 steps) on 16 vCPUs (AMD EPYC), summing to 1.9 min.", "r²SCAN0 relaxation in a fixed cell for the elastic constants, 2 runs (40 atoms, 2×2×2 k-mesh, 4 steps): 5.0 to 10 min each on 16 vCPUs.", "r²SCAN single point for the elastic constants, 2 runs (40 atoms, 2×2×2 k-mesh): 13 to 22 s each on 4 vCPUs (AMD EPYC).", "r²SCAN single point for the elastic constants, 2 runs (40 atoms, 32 k-points): 7 to 8 s each on 16 vCPUs (AMD EPYC).", "Together these used 4.7 vCPU-hours."]}}